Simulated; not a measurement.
{"formula": "Ba2InGa2As4", "space_group": "C2/m", "property": "orbital make-up of the electronic states", "method": {"name": "r²SCAN+rVV10, with Löwdin's projections of the states", "program": "our DFT code", "known_error": "In our tests on 61 crystals, our DFT code and VASP agreed within 0.05 eV on a centre and 1 point on a share nine times in ten, but another choice of orbitals often changes a share by 10 to 60% of itself, and typically moves a centre by 0.1 eV, or by 0.3 for an early metal's d and 0.7 for a metal's p."}, "notes": ["Our DFT code projects the states on free atoms' orbitals, made orthogonal by Löwdin's method, and our own script averages over energy, so counts and shares are approximate.", "A shell's centre is the mean energy of the middle 80% of its filled states, over all its element's atoms, and its marks are the means around their 10% and 90% points. Its count includes its share of the bonds, so a formally empty shell has one too.", "Energies are from the Fermi level, and states are counted down to −17 eV. A shell may have gaps between its marks, so its centre is a mean and needn't be a level. Weight in a distant band can pull a mark far out, and the centre too.", "Densities of states are of both spins, and are converged to about 5%, except beside narrow peaks and in dips. Those at the Fermi level are averaged over about 0.1 eV, so beside a steep edge they take in its tail.", "The rest of the states lies in shells that aren't named, such as most elements' outer s, or in no orbital, as between the atoms. Most metals' empty p shells aren't projected on, so their neighbours' counts and shares take in part of that weight.", "The empty d shell of Ba is projected on for the shares, and not for the counts.", "The d shell of Ba is wide enough to take in part of the neighbours' states, so its weight at the Fermi level can be too high.", "These states are calculated without spin–orbit coupling, which would split Ba 5p and In 5p."], "structure": {"cell": {"a": 16.157, "b": 4.171, "c": 7.521, "beta": 111.2}, "sites": [["Ba", "4i", 0.1278, 0, 0.5448], ["In", "2a", 0, 0, 0], ["Ga", "4i", 0.3294, 0, 0.018], ["As", "4i", 0.2097, 0, 0.1835], ["As", "4i", 0.482, 0, 0.2432]], "relaxed_in": "r²SCAN+rVV10", "starting_structure": "a calculated one from the Alexandria database"}, "values": {"filled_shells": {"Ba 5p": {"electrons_per_atom": 6.0, "centre_eV": -14.4, "lower_mark_eV": -14.7, "upper_mark_eV": -13.6}, "In 5s": {"electrons_per_atom": 1.2, "centre_eV": -5.31, "lower_mark_eV": -9.5, "upper_mark_eV": -0.8}, "In 5p": {"electrons_per_atom": 1.6, "centre_eV": null, "lower_mark_eV": null, "upper_mark_eV": -1.9}, "Ga 4s": {"electrons_per_atom": 1.1, "centre_eV": -7.29, "lower_mark_eV": -12.4, "upper_mark_eV": -2.5}, "Ga 4p": {"electrons_per_atom": 1.9, "centre_eV": null, "lower_mark_eV": null, "upper_mark_eV": -2.3}, "As 4s": {"electrons_per_atom": 1.6, "centre_eV": -10.94, "lower_mark_eV": -13.0, "upper_mark_eV": -6.1}, "As 4p": {"electrons_per_atom": 4.1, "centre_eV": -3.14, "lower_mark_eV": -6.4, "upper_mark_eV": -1.3}}, "states_at_the_fermi_level_per_eV_per_atom": 0.25, "mean_states_per_eV_per_atom_in_ranges_from_the_fermi_level": {"−1.5 to 0 eV": 0.22, "−0.3 to 0 eV": 0.22, "0 to 0.3 eV": 0.29, "0 to 1.5 eV": 0.43}, "shares_at_the_fermi_level_percent": {"As 4p": 26, "Ba 5d": 22, "In 5s": 18, "Ga 4s": 12, "Ga 4p": 9, "In 5p": 4, "As 4s": 3, "the rest": 7}, "states_at_the_fermi_level_per_eV_per_atom_of_its_element": {"Ba 5d": 0.25, "In 5s": 0.4, "In 5p": 0.087, "Ga 4s": 0.13, "Ga 4p": 0.099, "As 4s": 0.016, "As 4p": 0.14}}, "ground_state": {"method": "r²SCAN+rVV10", "program": "our DFT code", "energy_above_hull_meV_per_atom": 107, "magnetic_order": "none"}, "notes_on_the_results": {"notes": ["Part of In 5p lies far down, among the s bands, which pull its lower mark down to −12.1 eV, and can pull its centre too, which comes out at −5.43 eV, so neither is given as a value.", "Part of Ga 4p lies far down, among the s bands, which pull its lower mark down to −12.2 eV, and can pull its centre too, which comes out at −5.87 eV, so neither is given as a value.", "Within 1.5 eV of the Fermi level the density of states, per eV and atom and averaged over about 0.1 eV, is highest (0.68) at +1.40 eV. Within 1.5 eV of the Fermi level it is lowest (0.15) at −0.40 eV."]}, "run_times": {"this_property": ["Our DFT code, r²SCAN+rVV10 single point with density of states, 2 runs (9 atoms, 405 k-points, 2,560-point k-mesh for the density of states): 49 s to 2.0 min each on 16 vCPUs.", "Of these, the runs added for the analysis of the shells (methods run: r²SCAN+rVV10) used 32 vCPU-minutes.", "Of these, the runs added for the analysis of the Fermi level (methods run: r²SCAN+rVV10) used 13 vCPU-minutes.", "A calculation may also rest on runs that weren't added for it."]}}